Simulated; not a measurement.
{"formula": "NbPd2Au", "space_group": "Pmmn", "property": "optical response and colour of a metal", "method": {"name": "r²SCAN", "program": "dft", "known_error": "In our tests on 21 metals, its reflectance near 633 nm missed the measured one by 4 percentage points in the median, but by 19 to 28 in copper, TiN and AuAl₂, and in an earlier test by 38 in VN."}, "notes": ["The spectrum is that of independent particles, without local fields or spin–orbit coupling. The free electrons' damping isn't calculated, but taken as 0.1 eV. The transitions between bands are smeared by 0.1 eV, and their lifetimes, which would smooth peaks and dips, are left out.", "A reflectance is a flat surface's at normal incidence, and the colour is that of its mirror reflection in daylight. They and ε are means over polarisations. The film is free-standing and has that mean ε, and the sunlight is AM1.5G. The sphere is far smaller than the wavelength, and a value for a range is a mean over photon energy. The dip is the lowest clear local minimum from 390 to 750 nm, and its place is only rough.", "r²SCAN puts the filled d bands of Au too high, so any transitions from them begin too low, in a true metal by some tenths of an eV.", "The lowest plasmon is taken as the first energy at which ε₁ rises through zero with an ε₂ under 2, or under 5 if that zero is sharp. The strongest peak of energy loss can lie far higher. Over 8 eV ε₁ often grazes zero, so the plasmon can be many eV wide, and another zero could have counted. Its energy hasn't been tested against measurement."], "values": {"unscreened_plasma_energy_of_free_electrons_eV": 4.16, "least_unscreened_plasma_energy_over_polarisations_eV": 3.01, "polarisation_of_plasmon_and_onset": "along b", "lowest_plasmon_eV": 12.3, "interband_onset_eV": null, "reflectance_percent": {"450 nm": 54, "550 nm": 57, "633 nm": 57, "650 nm": 57}, "permittivity_at_633_nm": {"ε1": 7.2, "ε2": 30}, "dip_in_reflectance": {"wavelength_nm": 400, "reflectance_percent": 52}, "interband_ε2": {"0.5 eV": 19, "0.75 eV": 20, "1 eV": 24, "1.25 eV": 29, "1.5 eV": 33, "2 eV": 29, "3 eV": 20, "5 eV": 8.5}, "colour_CIELAB": {"L*": 80, "a*": 0, "b*": 2, "C*": 2}, "sunlight_absorbed_by_an_opaque_piece_percent": 42, "daylight_through_a_10_nm_film_percent": 15, "width_of_hyperbolic_range_eV": 0.0, "absorption_of_a_small_sphere_in_water_um2_per_um3": {"400 to 700 nm": 10, "700 to 1350 nm": 3.0}, "mean_interband_ε2_from_800_to_2500_nm": 25}, "structure": {"origin_choice": 2, "cell": {"a": 4.699, "b": 5.574, "c": 4.862}, "sites": [["Nb", "2a", 0.25, 0.25, 0.1635], ["Pd", "4e", 0.25, 0.5009, 0.6652], ["Au", "2b", 0.25, 0.75, 0.1614]], "relaxed_in": "r²SCAN", "starting_structure": "a calculated one from the Alexandria database"}, "ground_state": {"method": "r²SCAN", "program": "dft", "energy_above_hull_meV_per_atom": 15, "magnetic_order": "none"}, "notes_on_the_results": {"notes": ["The free electrons' plasma energy is 4.16 eV (3.1 along a, 5.8 along b and 3.0 along c). The plasmon is given for light polarised along b, where the crystal conducts best. That polarisation's ε₁ first rises through zero at 0.92 eV, but with an ε₂ of 37 that is too damped to count as a plasmon. The lowest zero that is sharp, or has little loss, is the plasmon at 12.30 eV.", "Up to 8 eV, the mean ε₂ of the transitions between bands has local peaks of 34 at 1.6 eV and 27 at 3.4 eV. For light polarised along b, the ε₂ of the transitions between bands is already over 1 at 0.3 eV, the lowest energy that is looked at, so no onset is given. A clear window, in which it stays under 1 just above the plasmon, is looked for only where the plasmon lies under 5 eV.", "At 633 nm, depending on the polarisation, it reflects 56% along a, 56% along b and 59% along c, a contrast of 3 points.", "The absorption of a small sphere of it in water has no strong, clear peak between 0.5 and 5 eV, but rises to 56 μm² per μm³ by 5 eV. The sphere's plasmon needs ε₁ near −3.5 and a small ε₂.", "From 1.17 eV to 1.89 eV, ε₁ is negative for one polarisation and positive for another, and that is the widest of several such stretches. But to count as hyperbolic it has to be larger in size than ε₂ in both, and no such range is 0.05 eV wide. Within that stretch it comes nearest at 1.64 eV, where ε is 20 + 36i along a, −7.0 + 29i along b and 24 + 37i along c."]}, "run_times": {"this_property": ["r²SCAN single point with independent-particle optics (8 atoms, 490 k-points, 245-point k-mesh for the optics, 139 bands, k·p interpolation between the k-points): 1.7 min on 4 vCPUs (AMD EPYC)."]}}